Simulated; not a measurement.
{"formula": "InBi4", "space_group": "C2/m", "property": "plasma frequency and Fermi velocity", "method": {"name": "r²SCAN+rVV10", "program": "The DFT code and BoltzTraP2 26.3.1", "known_error": "In our tests on 28 metals, its plasma frequencies missed the measured ones by 13% in the median and were mostly too high, most of all in the magnets Fe and FeSn, at 1.7 and 2.6 times the measured."}, "notes": ["BoltzTraP2 interpolated the bands from 10859 irreducible k-points. The sums over the Fermi surface are at 300 K, without spin–orbit coupling. The plasma frequency is Drude's, unscreened. All electrons are taken to have one mean free path λ, which isn't calculated. Correlations that make electrons heavier are left out."], "caution": "Some of these results are doubtful; see the notes after them.", "structure": {"cell": {"a": 6.491, "b": 9.763, "c": 10.959, "beta": 104.56}, "sites": [["In", "4g", 0, 0.1924, 0], ["Bi", "4i", 0.2567, 0, 0.5093], ["Bi", "4i", 0.2964, 0, 0.8929], ["Bi", "8j", 0.175, 0.2456, 0.2998]], "relaxed_in": "r²SCAN+rVV10", "starting_structure": "a calculated one from the Alexandria database"}, "values": {"plasma_frequency_eV": 5.01, "rms_fermi_velocity_1e5_m_per_s": 8.39, "resistivity_times_mean_free_path_1e-16_ohm_m2": 18.2, "lowest_plasma_frequency_eV": 3.79, "highest_plasma_frequency_eV": 6.36, "resistivity_times_mean_free_path_along_best_axis_1e-16_ohm_m2": 13.3, "resistivity_times_mean_free_path_along_worst_axis_1e-16_ohm_m2": 26.3}, "ground_state": {"method": "r²SCAN+rVV10", "program": "dft", "energy_above_hull_meV_per_atom": 105, "magnetic_order": "none"}, "notes_on_the_results": {"notes": ["The plasma frequency is 6.36 eV at 5° from a, 4.54 along b and 3.79 at 5° from the normal to the ab plane, with a root mean square of 5.01. On their own k-mesh, these sums have 0.46 states per eV and atom at the Fermi level.", "The resistivity times λ is 13.3 × 10⁻¹⁶ Ω m² at 8° from a, 19.5 along b and 26.3 at 8° from the normal to the ab plane, with a harmonic mean of 18.2.", "These figures aren't quite converged: between the two densest k-meshes that were used, the lowest, the middle and the highest plasma frequency differ by 0.07, 0.03 and 0.42 eV, and their root mean square by 4%.", "The remaining notes are on the crystal's structure and ground state.", "The crystal's relaxation moved far from the starting structure."]}, "run_times": {"this_property": ["r²SCAN+rVV10 single point with band energies, 17 runs (10 atoms, 135 k-points): from 14 s (bands at 77 k-points) to 86 s (bands at 1,810 k-points) on 16 vCPUs (AMD EPYC), summing to 14 min.", "BoltzTraP2, band interpolation and Boltzmann transport, 4 runs (10 atoms): from 5 s (6 bands, 77 irreducible k-points) to 19 s (7 bands, 1,272 irreducible k-points) on 4 vCPUs (AMD EPYC), summing to 41 s.", "BoltzTraP2, band interpolation and Boltzmann transport, 2 runs (10 atoms, 7 bands): 45 s (3,930 irreducible k-points) and 5.1 min (10,859 irreducible k-points) on 32 vCPUs (AMD EPYC).", "Together these used 7.0 vCPU-hours."]}}